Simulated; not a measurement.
{"formula": "Fe2Ni", "space_group": "P-3m1", "property": "magnetic moments under pressure", "method": {"name": "r²SCAN, from cells of slightly less and more volume with the shape and atoms relaxed, at 0 K", "program": "dft", "known_error": "In our tests of r²SCAN on three strongly magnetic metals, the net moment's fall with pressure was within 12% of the measured one in two of them, but three times too small in YFe₂, and in 29 crystals whose d ln m/d ln V was 1 or more, another meta-GGA found no magnetic order in half, and typically differed by a factor of two in the rest."}, "notes": ["The remaining notes are on the crystal's structure and ground state.", "r²SCAN puts the magnetic metals Cr, Fe and Co too low in energy beside many of their compounds, so one that has been made can seem unstable, most of all where that element is among its competing phases.", "r²SCAN can give a metal moments that are too large, or that the real one lacks, and can choose the wrong order."], "caution": "Some of these results are doubtful; see the notes after them.", "structure": {"cell": {"a": 2.538, "c": 6.198}, "sites": [["Fe", "2d", "1/3", "2/3", 0.3278], ["Ni", "1a", 0, 0, 0]], "relaxed_in": "r²SCAN", "starting_structure": "a calculated one from the Materials Project"}, "values": {"log_moment_slope_with_log_volume": 0.55, "hydrostatic_bulk_modulus_GPa": 177}, "measured": ["Measured on Fe2Ni (alloy, Fm-3m): bulk modulus 101.6 GPa (298 K, adiabatic)."], "ground_state": {"method": "r²SCAN", "program": "dft", "energy_above_hull_meV_per_atom": 103, "magnetic_order": "ferromagnetic"}, "notes_on_the_results": {"notes": ["With 2% less and more volume (steps of 0.02 in ln V), and the shape and atoms relaxed, in the same magnetic order, the pressure changes by +3.77 and −3.32 GPa, which is a bulk modulus of 177 GPa. Each 1% of volume changes a by 0.38% and c by 0.24%.", "The integral of the spin density's size, which is 2.35 μB per atom, changes by −1.03% when squeezed and by +1.16% when stretched, so d ln m/d ln V is 0.55. The net moment changes by −0.054 and +0.066 μB per formula unit.", "Its elastic constants didn't settle whether the structure is mechanically stable, and these results are for it with its symmetry kept.", "The remaining notes are on the crystal's structure and ground state.", "Another structure of this formula, one from Alexandria in space group Cmcm, lies 65 meV per atom below the crystal."]}, "run_times": {"this_property": ["r²SCAN relaxation in a fixed cell, 7 runs (3 atoms, 6,561 k-points, spin-polarised): from 11 s to 20 s (both of those: 1 step) on 16 vCPUs, summing to 1.9 min."]}}